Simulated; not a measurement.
{"formula": "PtSb", "space_group": "P2_1/m", "property": "Bader charges", "method": {"name": "r²SCAN, with Bader's analysis of the density", "program": "our DFT code", "known_error": "In our tests on over 100 crystals, our DFT code's and VASP's mean charges of an element differed by 0.01 e in the median, and by about 0.3 e at most, in perchlorates, where our DFT code's match a calculation with all the electrons."}, "notes": ["A Bader charge is not an oxidation state: in a salt it's usually smaller, and in an alloy it also counts how the atoms share the space.", "Our own script averages the atoms' charges, and gives any maximum of the density on a bond between two like atoms of a non-metal or metalloid to those atoms.", "Electrons between the atoms, as in an electride, count as an atom's unless the density has a maximum there.", "The values leave out spin–orbit coupling."], "structure": {"cell": {"a": 4.088, "b": 3.759, "c": 5.367, "beta": 103.93}, "sites": [["Pt", "2e", 0.1854, 0.25, 0.1872], ["Sb", "2e", 0.3189, 0.25, 0.7123]], "relaxed_in": "r²SCAN", "starting_structure": "a calculated one from the Alexandria database"}, "values": {"mean_charges_e": {"Pt": -0.73, "Sb": 0.73}, "mean_basin_volumes_Å3": {"Pt": 20.8, "Sb": 19.3}}, "ground_state": {"method": "r²SCAN", "program": "our DFT code", "energy_above_hull_meV_per_atom": 82, "magnetic_order": "none"}, "notes_on_the_results": {"notes": ["The remaining notes are on the crystal's structure and ground state.", "Another structure of this formula, a measured one (COD 1538731) in space group P6_3/mmc, lies 70 meV per atom below the crystal."]}, "run_times": {"this_property": ["Our DFT code, r²SCAN single point with Bader charges (4 atoms, 2,574 k-points): 8 s on 16 vCPUs (AMD EPYC)."]}}